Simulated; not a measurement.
{"formula": "Ti8Bi2Sb", "space_group": "C2/m", "property": "altermagnetism and spin splitting", "method": {"name": "r²SCAN", "program": "dft", "known_error": "Its classing of a given order agreed with a second analysis for all 137 antiferromagnets in our tests, so it is as sure as the calculated order and structure."}, "notes": ["In the calculated order, spins are opposed in all of the Ti1–Ti1 pairs at 2.87 Å and in none of the Ti1–Ti2 pairs at 2.88 Å. An element's sites are numbered as they come in the structure. The real crystal's pattern can be another.", "The values leave out spin–orbit coupling.", "The remaining notes are on the crystal's structure and ground state.", "r²SCAN can give a metal moments that are too large, or that the real one lacks, and can choose the wrong order."], "values": {"is_altermagnet": false, "largest_spin_moment_within_a_sphere_μB": 1.08}, "structure": {"cell": {"a": 14.135, "b": 4.638, "c": 7.148, "beta": 117.87}, "sites": [["Ti", "4i", 0.0844, 0, 0.4414], ["Ti", "4i", 0.1749, 0, 0.8956], ["Ti", "4i", 0.3557, 0, 0.8124], ["Ti", "4i", 0.4682, 0, 0.2523], ["Bi", "4i", 0.294, 0, 0.3537], ["Sb", "2a", 0, 0, 0]], "relaxed_in": "r²SCAN", "starting_structure": "a calculated one from the Alexandria database"}, "ground_state": {"method": "r²SCAN", "program": "dft", "energy_above_hull_meV_per_atom": 57, "magnetic_order": "antiferromagnetic"}, "notes_on_the_results": {"notes": ["It isn't an altermagnet, since a translation takes one spin's atoms to the other's, which makes the two spins' bands the same at every k-point. None of the orders that were searched is one."]}}